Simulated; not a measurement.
{"formula": "SrCaS6", "space_group": "C2", "property": "band gap", "method": {"name": "HSE06, without phonons or spin–orbit coupling, but for the values that name the coupling", "program": "dft", "known_error": "In our tests on 150 semiconductors to which it gave 1 to 4 eV, HSE06 missed the measured gap by 0.3 eV on average, and was up to about 1 eV too narrow in ionic ones."}, "notes": ["Coordinates of k are in the reciprocal axes of the conventional cell."], "values": {"band_gap_eV": 2.04, "gap_type": "direct", "valence_top_at": "zone-boundary point k = (1, 0, 0)", "conduction_bottom_at": "zone-boundary point k = (1, 0, 0)", "least_direct_gap_eV": 2.04, "band_gap_with_spin_orbit_eV": 2.04}, "structure": {"cell": {"a": 7.881, "b": 7.075, "c": 6.838, "beta": 90.7}, "sites": [["Sr", "2a", 0, 0, 0], ["Ca", "2b", 0, 0.495, 0.5], ["S", "2a", 0, 0.456, 0], ["S", "2b", 0, 0.9697, 0.5], ["S", "4c", 0.1583, 0.6331, 0.8441], ["S", "4c", 0.1751, 0.1493, 0.6342]], "relaxed_in": "r²SCAN", "starting_structure": "a calculated one from the Open Quantum Materials Database"}, "ground_state": {"method": "r²SCAN", "program": "dft", "energy_above_hull_meV_per_atom": 66, "band_gap_eV": 1.29, "magnetic_order": "none"}, "notes_on_the_results": {"notes": ["Spin–orbit coupling doesn't change the gap in r²SCAN on this structure, and so is taken not to change HSE06's."]}, "run_times": {"this_property": ["HSE06 single point with band energies (8 atoms, 75 k-points, bands at 4 k-points): 19 s on 16 vCPUs (AMD EPYC).", "r²SCAN+SOC single point with band energies (8 atoms, 60 k-points, with a search for the band edges over many further k-points): 22 s on 16 vCPUs (AMD EPYC).", "Together these used 11 vCPU-minutes.", "Of these, the runs added for a study of the band edges with spin–orbit coupling (methods run: r²SCAN+SOC) used 5.9 vCPU-minutes.", "A calculation may also rest on runs that weren't added for it."]}}